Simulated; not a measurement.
{"formula": "SrSc2F8", "space_group": "C2/m", "property": "point defect", "of": {"defect": "S on F's site", "site": ["F", "4g", 0, 0.2593, 0]}, "method": {"name": "HSE06 supercell at one k-point, with the atoms held where r²SCAN left them after a search in PBEsol, and corrected for its size", "program": "VASP 6.6.1, with our DFT code for the band gap and the permittivities, and pydefect 0.10.1 for the correction"}, "notes": ["The remaining notes are on the crystal's structure and ground state.", "The gap of a halide in r²SCAN is typically 25 to 35% too narrow, by our tests."], "caution": "Some of these results are doubtful; see the notes after them.", "values": {"host_band_gap_eV": 8.1, "stable_charges": [3, 1, 0, -1], "further_charges_may_be_stable": true, "transition_levels": [{"charges": "+3/+1", "above_valence_band_eV": 3.21, "below_conduction_band_eV": 4.9}, {"charges": "+1/0", "above_valence_band_eV": 3.83, "below_conduction_band_eV": 4.27}, {"charges": "0/-1", "above_valence_band_eV": 4.48, "below_conduction_band_eV": 3.62}]}, "structure": {"cell": {"a": 6.547, "b": 9.784, "c": 4.026, "beta": 100.07}, "sites": [["Sr", "2a", 0, 0, 0], ["Sc", "4h", 0, 0.3237, 0.5], ["F", "4g", 0, 0.2593, 0], ["F", "4i", 0.3928, 0, 0.2216], ["F", "8j", 0.1894, 0.1388, 0.5674]], "relaxed_in": "r²SCAN", "starting_structure": "a calculated one from the Alexandria database"}, "ground_state": {"method": "r²SCAN", "program": "our DFT code", "energy_above_hull_meV_per_atom": 13, "magnetic_order": "none"}, "notes_on_the_results": {"notes": ["Charges from +3 to −1 were calculated, in a supercell of 66 atoms whose images lie 9.5 Å apart. There, at one mean-value k-point, away from Γ, VASP relaxed 18 defect structures with PBEsol, and then, with r²SCAN, the best at each charge that the defect held. A relaxation stops, often at its first step in the second functional, once it is predicted to gain under 4 meV more in the first or 8 meV in the second, and that gain is counted. One that runs out of steps may have up to 50 meV left. The size correction (after Kumagai and Oba) uses a static permittivity of 10.9 to 13.7 by axis. Of three sites it is on the one that is lowest at a charge of −1, by 0.01 and 0.08 eV in PBEsol. Its other charges were started only there, and on another site its levels may differ.", "VASP then ran HSE06 on five of the defect's structures and on the perfect cell, with the atoms held. Those are the states that were stable in r²SCAN or might become so, and the hybrid hasn't tested any other charge. The valence-band top is the perfect cell's highest level, moved by r²SCAN's step from its k-point to the true top, and the gap of 8.1 eV is HSE06's by our DFT code.", "As the Fermi level rises through the gap, the defect's charge goes from +3 to +1, then 0, then −1. (+3/+1) lies 3.21 eV above the valence-band top and 4.90 eV below the conduction-band bottom. It takes more than one electron at once (negative U), and there the charge +2 lies 0.40 eV higher. (+1/0) lies 3.83 eV above the valence-band top and 4.27 eV below the conduction-band bottom. (0/−1) lies 4.48 eV above the valence-band top and 3.62 eV below the conduction-band bottom.", "Counting from the valence-band top, the study from r²SCAN's energies, in the same gap, has (+3/+1) at 3.06 eV; (+1/0) at 3.60 eV; (0/−1) at 4.40 eV.", "At a charge of −1, it has 2 Sc at 2.37 Å, 4 F at 2.65 to 2.80 Å and 1 Sr at 2.70 Å, where F had 2 Sc at 2.11 Å, 1 Sr at 2.54 Å and 4 F at 2.59 to 2.68 Å, and lies 0.5 Å off the site. At a charge of 0, with one unpaired electron and 80% of the atoms' spin on one S, it has 2 Sc at 2.42 Å, 8 F at 2.72 to 2.83 Å and 1 Sr at 2.74 Å, where F had 2 Sc at 2.11 Å, 1 Sr at 2.54 Å and 8 F at 2.59 to 2.68 Å. At a charge of +1, it has 1 F at 1.77 Å, where F had 2 Sc at 2.11 Å and 1 Sr at 2.54 Å (of which 1 Sr is now 2.82 Å away and 2 Sc are now 2.44 to 2.50 Å away), and lies 0.4 Å off the site. At a charge of +3, it has 3 F at 1.64 to 1.83 Å, where F had 2 Sc at 2.11 Å and 1 Sr at 2.54 Å (of which 1 Sr is now 3.26 Å away and 2 Sc are now 2.66 to 2.90 Å away), and lies 0.9 Å off the site, and one Sc atom has moved 1.2 Å away from the defect's site.", "No charge more positive than +3 was calculated, though it may reach one, so a level may be missing. Only the nearest neighbours are listed, so longer bonds may be left out.", "HSE06 often makes so wide a gap too narrow, by a few tenths of an eV or, in the widest, by over 2 eV, so levels may lie further from one edge or both than is given, and one just inside the true gap may be missed."], "on_the_method": {"known_error": "Only two deep acceptors' levels were checked, which were 0.06 and 0.13 eV deeper than measured."}}, "run_times": {"this_property": ["Our DFT code, r²SCAN single point (11 atoms, 80 k-points): 13 s on 4 vCPUs (Intel Xeon).", "Our DFT code, HSE06 single point with band energies (11 atoms, 45 k-points, bands at 3 k-points): 24 s on 16 vCPUs (AMD EPYC).", "Our DFT code, r²SCAN single point with band energies (11 atoms, 175 k-points, bands at 4 k-points): 20 s on 4 vCPUs (Intel Xeon).", "Our DFT code, r²SCAN DFPT Γ-point phonons, permittivity and Born charges with their ground state (11 atoms, 80 k-points, further k-points of its own for the field's response): 18 s on 16 vCPUs (AMD EPYC).", "pydefect, finite-size charge corrections, 22 runs: 2 to 3 s each on 4 vCPUs (AMD EPYC), summing to 53 s.", "Its runs, timed or not, include those on the perfect crystal, and the semilocal search for the defect's structures."]}}